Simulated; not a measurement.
{"fragment": "O2", "formula": "O2", "covered_by": "Me-amd*, 4 in the cell, or 2.5 a nm²", "abbreviations": {"Me-amd": "N,N'-dimethylacetamidinate, C4H9N2"}, "face": "Rh(111)", "about": "Part of a network of reactions for the thermal atomic layer deposition of Rh on itself. The slab was cut from the crystal at rev-vdW-DF2's lattice (a = 3.811 Å), and is 6.6 Å thick, with its lowest 50% of atoms held. In rev-vdW-DF2's tests of this slab with Cl, CO and an adatom, a finer k-mesh than the energies' moved an energy of adsorption by up to 0.01 eV (0.6%), a wider cell (where the site was the same) by 0.04 eV (2.1%), and more held layers by 0.06 eV (3.0%), where the percentages are of those energies' mean size. The clean slab has no moment in rev-vdW-DF2, but r²SCAN+rVV10 has a magnetic state that is 3 meV an atom lower, which isn't used.", "method": "Plane-wave PAW DFT in our DFT code. rev-vdW-DF2 made the structures and vibrations, from starts that learned potentials proposed, and r²SCAN+rVV10, optB88-vdW and RPBE are single points on those structures. optB88-vdW is close kin to rev-vdW-DF2, so their agreement shows little. RPBE has no dispersion, so it binds large fragments too weakly, to the slab and to each other. A star marks what is adsorbed. Energies are electronic, with no zero-point energy unless they say so. PET-MAD ran with D3 dispersion. The slab is Rh100, with its lowest 50 atoms held, in a cell of 1.57 nm² by 25 Å, with a dipole correction. Its k-mesh is 2×2 shifted for structures and 3×3 for energies, which are extrapolated from a Gaussian smearing of 0.2 eV. Each energy had a search for lower electronic states. rev-vdW-DF2's also tested for a magnet, and the other methods have spin only where it found one. In a bond or a structure the slab's atoms are marked (s) and the layer's (l), and z is from the slab's highest atom under the layer alone. Atoms count as bonded within 1.22 times the sum of their covalent radii plus 0.1 Å, and hollows of different stacking aren't told apart. Wavenumbers are with the slab held still, so by the reduced mass the stretch of a bond to one of its atoms is too low, by up to about half where that atom is much the lighter. The layer is held still too, so the stretch of a heavy atom's bond to one of its light atoms can be several times too low. The layer's copies are spectators, and whatever the equation names is added to them. Every structure has that same count, which stay whole on the slab but are arranged anew, and its energy is taken against the layer alone, as its own search arranged it, which needn't be the lowest way. What is added can squeeze the spectators into the rest of a small cell, which can cost more than on a wide face at this coverage. Only a metal atom that is added, bare or in a complex, may bond to spectators, and not if one of its ligands is their like. Any other bond to one counts as another species, and so as another step. Whether such a layer would form, or last at a process's temperature, isn't tested here.", "the_layer_alone_in_rev-vdW-DF2": {"copies_by_their_bonds": {"N to 1 Rh (×2)": 4}}, "known_errors": ["Against 9 binding energies of H, O and small molecules on Ru, Rh and Ir, derived from measurements, the mean absolute error was 0.33 eV (29% of the mean size) in rev-vdW-DF2, 0.49 (43%) in r²SCAN+rVV10, 0.33 (29%) in optB88-vdW and 0.29 (25%) in RPBE. In rev-vdW-DF2, all of them were too strong. RPBE's error is mostly that of NH₃ and two alkanes, which it binds too weakly or not at all. In rev-vdW-DF2, 7 differences between them of over 0.2 eV (0.61 on average) were 25% off, and 100% had the right sign. So rev-vdW-DF2 missed our pass mark (0.2 eV and 25%, with differences under 50% off and 85% right in sign). Trends between faces are barely tested. No measured case had a halogen, a precursor or a large ligand, or was on Mo or a compound.", "That check is of clean faces. Among spectators only two values were checked, water's binding among O on Ru and CO's barrier to burning among O on Rh (with 0.44 of a layer, against the measured 0.5), and the mean absolute error was 0.18 eV (20% of the mean size) in rev-vdW-DF2, 0.33 (37%) in r²SCAN+rVV10, 0.18 (21%) in optB88-vdW and 0.27 (30%) in RPBE. These are too few for a pass.", "A lower arrangement may exist. A fragment that is no step's reactant has seldom had such a start.", "Of 161 random states and tops on covered faces, a search twice as long from another seed found one lower by over 0.1 eV for 29 (18%), by 1.12 eV at most, and only a higher one for 25. It found one for 1 of the 2 that had none.", "In 14 random cases with no spin in the narrower cells, VASP's r²SCAN+rVV10 gave the saddles' heights over their two ends within 0.008 eV of this program's on average (1.0% of their mean size), and 0.04 eV at worst."], "search": "The learned potential PET-MAD relaxed 56 starts, and then 32 changes to the lowest. The starts brought the free molecule down onto the layer or into a hole in it, or took its poses from the clean face, so a lower form may lie behind a barrier. Another learned potential relaxed the lowest again. DFT relaxed 4 of the proposed structures.", "reaction": "O2(g) → O2*", "its_energy_eV": {"covered": {"rev-vdW-DF2": -2.0, "r²SCAN+rVV10": -2.03, "optB88-vdW": -2.06, "RPBE": -1.08, "range": "0.98 eV, 55% of their mean size (0.06 eV without RPBE)", "signs": "agree"}}, "in_rev-vdW-DF2": {"bonded": "O to 1 Rh; O to 2 Rh", "bonds_to_the_slab_Å": {"O1–Rh(s)": [1.99], "O2–Rh(s)": [2.12, 2.13]}, "own_bonds_Å": {"O1–O2": 1.45}, "bader_charge_e": -0.85, "bader_charges_e": {"O1": -0.42, "O2": -0.43}, "work_function_eV": {"the_layer_alone": 3.09, "with_it": 3.2}, "wavenumbers_cm-1": "144 214 273 364 459 643", "to_the_nearest_spectators_Å": ["O2–H(l) 2.81", "O1–C(l) 3.03", "O2–N(l) 3.73"], "structure_Å": "O1 0.00 0.00 1.80; O2 0.00 -1.43 1.58; Rh(s) 0.01 0.67 -0.07; Rh(s) -1.31 -1.68 -0.08; Rh(s) 1.32 -1.66 -0.08; H(l) -2.35 -1.19 3.10; C(l) 0.04 2.91 2.67; N(l) 2.81 -3.86 2.02"}, "notes": ["So that value says nothing of the layer's effect, and isn't given."], "run_times": ["a search for a fragment's layers with the learned potential PET-MAD (220 atoms): 6,507 s on 16 vCPUs (AMD EPYC).", "anneals by molecular dynamics, and relaxations with a learned potential, and not DFT (160 atoms): 91 s on one shared H100.", "relaxations with a learned potential, and not DFT, 2 runs (160 to 162 atoms): 1 to 2 s each on one shared H100.", "rev-vdW-DF2 relaxation of a slab in our DFT code, 8 runs (160 to 162 atoms): 304 to 887 s each on 16 vCPUs (AMD EPYC).", "rev-vdW-DF2 single point on a slab in our DFT code, with a search for lower electronic states, 4 runs (160 to 162 atoms): 145 to 1,482 s each on 16 vCPUs (AMD EPYC, Intel Xeon).", "a search for a fragment's poses with the learned potential PET-MAD (102 atoms): 197 s on 16 vCPUs (AMD EPYC).", "a search for a fragment's poses among spectators with the learned potential PET-MAD (162 atoms): 854 s on 16 vCPUs (Intel Xeon).", "r²SCAN+rVV10 single point on a slab in our DFT code, with a search for lower electronic states, 2 runs (160 to 162 atoms): 426 to 498 s each on 16 vCPUs (AMD EPYC).", "optB88-vdW single point on a slab in our DFT code, with a search for lower electronic states, 2 runs (160 to 162 atoms): 123 to 131 s each on 16 vCPUs (AMD EPYC).", "RPBE single point on a slab in our DFT code, with a search for lower electronic states, 2 runs (160 to 162 atoms): 175 to 283 s each on 16 vCPUs (AMD EPYC, Intel Xeon).", "rev-vdW-DF2 force constants of an adsorbate by finite differences in our DFT code (162 atoms): 614 s on 16 vCPUs (Intel Xeon)."]}